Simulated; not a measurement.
{"formula": "Ag2MgSiTe4", "space_group": "I-42m", "property": "lattice thermal conductivity", "of": {"temperature_K": 600}, "method": {"name": "the phonons' Boltzmann equation with three-phonon, four-phonon and isotope scattering, and wave-like tunnelling between branches, on forces from r²SCAN+rVV10", "program": "The DFT code, phono3py 4.13 and FourPhonon 1.3, with our own scripts for the force constants", "known_error": "In our tests near 300 K, some in PBEsol, crystals that were too anharmonic for this method or had imaginary modes came out at 0.3 to 4 times the measured value."}, "notes": ["The crystal is taken as perfectly ordered, and any mixing of its elements on one kind of site, as in a solid solution, would usually lower the conductivity, and greatly if their masses differ widely.", "Wavevectors q are in the reciprocal axes of the conventional cell.", "The values leave out spin–orbit coupling.", "The remaining notes are on the crystal's structure and ground state.", "r²SCAN+rVV10 puts Cu's and Ag's filled d levels too high, so such a compound's gap is typically 0.6 to 1.1 eV too narrow, and can close.", "With spin–orbit coupling a gap in r²SCAN+rVV10 is usually too narrow, so it needn't be nearer the real one than the gap without."], "caution": "Some of these results are doubtful; see the notes after them.", "values": {"conductivity_W_per_m_K": null}, "structure": {"cell": {"a": 6.27, "c": 12.535}, "sites": [["Ag", "4d", 0, 0.5, 0.25], ["Mg", "2a", 0, 0, 0], ["Si", "2b", 0, 0, 0.5], ["Te", "8i", 0.2297, 0.2297, 0.3799]], "relaxed_in": "r²SCAN+rVV10", "starting_structure": "a calculated one, made by putting other elements into a structure from the Materials Project or the Crystallography Open Database and relaxing it with the learned potential PET-OMat"}, "ground_state": {"method": "r²SCAN+rVV10", "program": "dft", "energy_above_hull_meV_per_atom": 30, "magnetic_order": "none"}, "notes_on_the_results": {"notes": ["The conductivity isn't settled, since in displacements as large as thermal motion's at 600 K the cubic forces are 31.9% of the harmonic ones, and we trust force constants of the lattice at rest only up to 30%. The fitted force constants give no imaginary phonon.", "Its phonons' widths are on average 10.7% of their frequencies, where we trust this perturbation theory only up to 8%. Without four-phonon scattering, whose calculated rates are unsure once they are so high, the mean width would be 6.3%. The solution itself came to 0.48 W/(m K), as a mean over directions. That and the figures below may be far off, and count as no values. In our tests, crystals that were too anharmonic mostly came out at 0.4 to 0.9 times their measured conductivities, but CuI at 4 times. The force constants were fitted to the forces in 140 randomly displaced supercells, with Born charges found by perturbation theory with r²SCAN.", "By direction, the solution came to 0.53 W/(m K) in the plane of a and b, and 0.37 along c.", "The heat capacity is 1.33 MJ/(m³ K). In displacements as large as classical thermal motion's, the cubic forces are 32% of the harmonic ones. The strongest bonds set that figure, which says little of a loosely held atom. Over all the modes, most of which carry little heat, the phonons' widths are on average 10.7% of their frequencies, and would be 6.3% without four-phonon scattering. Four-phonon collisions make 42% of the scattering of those that carry the heat.", "Half of the heat is carried by phonons below 28 cm⁻¹, and nine tenths below 91, in a spectrum that reaches 365 and whose widest gap runs from 245 to 328. Half is carried by free paths of over 3.7 nm, in modes that hold 1.5% of the heat capacity. Half is carried by phonons that are faster than 1.5 km/s, and half by those that live longer than 3.1 ps. These medians follow whichever modes still carry the heat, so more scattering can raise them.", "By frequency, in steps of 20 cm⁻¹ from zero, the shares of the heat are 38, 23, 14, 12, 7 and 3%, with 4% above 120. By branch, counted from the lowest at each wavevector, the first 6 carry 19, 24, 13, 2, 5 and 6%, and the other 18 together 31%.", "These are the 8 modes with the largest shares of the heat on this mesh of 1,210 wavevectors, each with its number of equivalent wavevectors, its frequency, speed and lifetime, and their joint share: branch 1 at q = (1/11, 0, 0), ×4, 8 cm⁻¹, 1.7 km/s, 48 ps, 3.9%; branch 2 at q = (1/11, 0, 0), ×4, 9 cm⁻¹, 1.7 km/s, 43 ps, 3.6%; branch 1 at q = (1/11, 0, 1/5), ×8, 9 cm⁻¹, 1.2 km/s, 46 ps, 3.4%; branch 3 at q = (1/11, 0, 0), ×4, 16 cm⁻¹, 3.1 km/s, 11 ps, 3.1%; branch 3 at q = (0, 0, 1/5), ×2, 18 cm⁻¹, 3.3 km/s, 17 ps, 2.9%; branch 2 at q = (1/11, 0, 1/5), ×8, 13 cm⁻¹, 1.6 km/s, 15 ps, 2.1%; branch 2 at q = (1/11, 1/11, 1/5), ×8, 12 cm⁻¹, 1.3 km/s, 26 ps, 2.0%; branch 2 at q = (1/11, 1/11, 0), ×4, 14 cm⁻¹, 1.9 km/s, 20 ps, 1.9%. The modes nearest Γ also stand for the longer waves that the mesh misses, so their shares, and those of the lowest frequencies, depend on the mesh. The four-phonon rates are sampled at random, so the lifetime and share of a mode that is scattered mostly that way can be far off.", "It would be 64% higher without four-phonon scattering, 1% higher with one isotope of each element, and 1% lower by relaxation times, which treat every collision as resisting the flow. Tunnelling between modes gives 29% of it, or 0.14 W/(m K), which is left out of the shares of the heat above. Our own correction for the longest sound waves, which phono3py's mesh samples poorly, gives 9% of the conductivity. In grains of 100 nm, whose walls scatter every phonon, it is 0.43 W/(m K), or 90% as much. Of the heat in those grains, tunnelling aside, half is carried below 35 cm⁻¹ and nine tenths below 94, and the lowest three branches carry 50%. With the bulk crystal's tunnelling, the conductivity within such a grain is 0.48 W/(m K) along a, 0.48 along b and 0.32 along c. Tunnelling isn't calculated again for the mean values without four-phonon scattering, with one isotope of each element and in grains, but is held at 0.14 W/(m K).", "By the fitted force constants, the lowest optical mode at Γ is 31 cm⁻¹, moving the atoms mostly perpendicular to c, with 61% of its kinetic energy on Te and 29% on Ag; and the lowest mode of the waves that double the cell, at q = (1/2, 1/2, 0), is 20 cm⁻¹, moving the atoms mostly perpendicular to c, with 55% of its kinetic energy on Ag and 45% on Te. Under 40 cm⁻¹ the fit can be off by tens of cm⁻¹, and can hide a weak instability.", "At 600 K its phonons are strongly damped. Heat then also shifts their frequencies, which is left out, and can change the value by a third or more.", "A separate calculation of its harmonic spectrum, by frozen waves, found no imaginary mode at its own wavevectors."]}, "run_times": {"this_property": ["Drawing of randomly displaced supercells: 1 s on 4 vCPUs (Intel Xeon).", "r²SCAN+rVV10 single point, 128 runs: from 9 s (24 atoms, 12 k-points) to 39 s (40 atoms, 9 k-points) on 16 vCPUs (AMD EPYC), summing to 30 min.", "r²SCAN+rVV10 single point, 16 runs (24 atoms, 9 k-points): 22 to 28 s each on 4 vCPUs (AMD EPYC), summing to 7.2 min.", "r²SCAN DFPT permittivity and Born charges with their ground state (8 atoms, 5×5×5 k-mesh, further k-points of its own for the field's response): 1.8 min on 4 vCPUs (Intel Xeon 6975P-C).", "phono3py and FourPhonon, phonon Boltzmann transport with three-phonon scattering and randomly sampled four-phonon processes, after a fit of force constants to given forces (8 atoms, 1,210 three-phonon q-points): 2.8 min on 16 vCPUs (Intel Xeon).", "Together these used 9.3 vCPU-hours."]}}